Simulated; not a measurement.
{"formula": "TlMnInF6", "space_group": "P-31c", "property": "band gap", "method": {"name": "HSE06, without phonons or spin–orbit coupling, but for the values that name the coupling", "program": "dft", "known_error": "In our tests on 44 magnetic insulators of 3d metals, HSE06 missed the measured gap, mostly an edge of absorption, by 0.7 eV on average, and was usually too wide."}, "notes": ["The least direct gap is taken within one spin.", "HSE06's band edges were sought on its k-mesh, at points where the ground state's bands lie at or near their edges, and where its own levels pointed to a narrower gap. So a place that symmetry doesn't fix is usually taken from those bands, and is only rough.", "Excitations within a partly filled d shell can absorb light far below this gap.", "That is with the moments along c, and is only an estimate, since a magnet's band edges may be other states in the two methods.", "Coordinates of k are in the reciprocal axes of the conventional cell.", "The remaining notes are on the crystal's structure and ground state.", "r²SCAN+U can choose the wrong magnetic order, or give one to a crystal that really has none."], "caution": "The crystal's structure or ground state is in some doubt; see the notes after the results.", "values": {"band_gap_eV": 4.27, "gap_type": "indirect", "valence_top_at": "near k = (0.66, −0.32, 0.41)", "conduction_bottom_at": "Γ", "least_direct_gap_eV": 4.45, "least_direct_gap_at": "Γ", "band_gap_with_spin_orbit_eV": 4.21, "sizes_of_the_largest_moments_within_atomic_spheres_μB": {"Mn": 4.29}}, "structure": {"cell": {"a": 5.7, "c": 11.592}, "sites": [["Tl", "2b", 0, 0, 0], ["Mn", "2c", "1/3", "2/3", 0.25], ["In", "2d", "2/3", "1/3", 0.25], ["F", "12i", 0.0055, 0.3832, 0.6525]], "relaxed_in": "r²SCAN+U (U = 1.7 eV on Mn)", "starting_structure": "a calculated one from the Alexandria database"}, "ground_state": {"method": "r²SCAN+U", "program": "dft", "energy_above_hull_meV_per_atom": 36, "band_gap_eV": 3.19, "band_gap_with_spin_orbit_eV": 3.13, "magnetic_order": "ferromagnetic", "kind_of_order_is_decided_in_this_method": false}, "notes_on_the_results": {"notes": ["Both edges belong to the majority spin.", "The gap with spin–orbit coupling is HSE06's, less the 0.06 eV that the coupling takes from the gap in r²SCAN+U on this structure.", "The remaining notes are on the crystal's structure and ground state.", "The magnetic order is undecided, since the lowest states are too close to rank with confidence.", "The gap depends on the order: in r²SCAN+U and on the same k-points, another state, with opposed spins and no net moment, has a gap that is 0.14 eV wider."]}, "run_times": {"this_property": ["HSE06 single point with band energies (18 atoms, 32 k-points, bands at 1 k-point, spin-polarised): 55 s on 16 vCPUs (Intel Xeon)."]}}